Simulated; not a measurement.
{"formula": "Mn2Rh3Ir2", "space_group": "C2/m", "property": "magnetic ground state among collinear orders", "method": {"name": "r²SCAN", "program": "dft", "known_error": "On metals of V to Ni other than oxides and halides in our tests, it told rightly whether a magnet has a net moment or is an antiferromagnet in 82 of 96, made strong magnets' net moments 14% too large on average, and gave moments to 13 of 22 that have no magnetic order. Its competing phases and elements may have used any of our builds. Put on one zero, their energies agreed within 0.13 meV per atom in nine of ten, but about one magnetic run in fifty ended in another state."}, "notes": ["The moments are spins alone, and a site's is that within a sphere whose radius is about 0.4 of its atom's shortest bond.", "A label such as Rh1 counts that element's sites, in the structure's order.", "The values with spin–orbit coupling rest on a further run, with no atom moved and the spins started along c. All the others leave it out.", "Plain r²SCAN's moments in the antiferromagnetic metals that we tested were about right where the measured ones are large, but 1 to 2 μB too high where those are about 2 μB or less. Plain r²SCAN also gives moments, small or large, to many metals that have no magnetic order."], "caution": "Some of these results are doubtful; see the notes after them.", "values": {"magnetic_order": "antiferromagnetic", "kind_of_order_is_decided_in_this_method": true, "net_moment_μB_per_formula_unit": 0.0, "site_moments_μB": {"Mn": [3.62, -3.62], "Rh1": [0.21, -0.21], "Rh2": [0.04, -0.04], "Ir": [0.08, -0.08]}, "with_spin_orbit": {"sizes_of_spin_moments_μB": {"Mn": 3.61, "Rh": {"from": 0.04, "to": 0.19}}}, "without_it_on_the_same_k_points": {"sizes_of_spin_moments_μB": {"Mn": 3.62, "Rh": {"from": 0.03, "to": 0.2}}}, "list_of_orders": [{"order": "the ground state's order (spins opposed in all of the Mn–Mn pairs at 2.76 Å, none at 3.77 Å and all at 4.65 Å)", "energy_meV_per_magnetic_atom": -182}, {"order": "spins opposed in all of the Mn–Mn pairs at 2.76 Å, 1/3 at 3.77 Å and all at 4.65 Å", "energy_meV_per_magnetic_atom": -162}, {"order": "spins opposed in none of the Mn–Mn pairs at 2.76 Å, 2/3 at 3.77 Å and half at 4.65 Å", "energy_meV_per_magnetic_atom": -135}, {"order": "spins opposed in all of the Mn–Mn pairs at 2.76 Å, 1/3 at 3.77 Å and none at 4.65 Å", "energy_meV_per_magnetic_atom": -132}, {"order": "parallel spins", "energy_meV_per_magnetic_atom": 0}]}, "structure": {"cell": {"a": 8.542, "b": 3.77, "c": 6.061, "beta": 98.11}, "sites": [["Mn", "4i", 0.4303, 0, 0.2814], ["Rh", "2a", 0, 0, 0], ["Rh", "4i", 0.2858, 0, 0.8556], ["Ir", "4i", 0.1392, 0, 0.4302]], "relaxed_in": "r²SCAN", "starting_structure": "a calculated one from the Alexandria database"}, "ground_state": {"method": "r²SCAN", "program": "dft", "energy_above_hull_meV_per_atom": 40}, "notes_on_the_results": {"notes": ["By their coarse meshes of k-points, the list's energies can be several meV off.", "Spins are opposed in all of the Mn–Mn pairs at 2.75 Å and in none at 3.77 Å.", "This is the lowest state found from 13 collinear starts. The list's distances and energies, per Mn, are from rougher runs with fewer k-points, on the structure relaxed from parallel spins. With the two compared states relaxed and with the full k-points, this state lies 198 meV per Mn below parallel spins. The list leaves out further states, from −126 up."]}}